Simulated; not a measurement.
{"film": "amorphous InGaZnO₄ of low density (5.24 g/cm³)", "defect": "one added H", "series": "Added H atoms in amorphous InGaZnO₄ of low density (5.24 g/cm³), from site to site", "method": "Plane-wave PAW DFT in our DFT code, at the one k-point (¼, ¼, ¼) and at the film's own fixed lattice. r²SCAN found the structures, with the middle of a smooth cutoff at 330 eV in the searches and then at 540 eV. HSE06, DD-PBE0 and HISS are single points at those structures, at 510 eV. DD-PBE0 has 1/ε∞ = 0.307 of exact exchange, by the film's calculated ε∞, and HISS is a double range-separated hybrid. An even number of electrons was relaxed without spin, and then tested for a lower magnetic state in r²SCAN, but in the hybrids only at saddles with a narrow gap. \"HSE06, relaxed\" is no single point, but has each structure converged again in HSE06. At each charge DFT relaxed starting structures about the site, and for a full shell that stayed there a learned potential proposed more. The lowest form at the site was taken, which needn't be the lowest in the cell. Where hops were searched, it then settled, step by step, into any lower minimum that it reaches with its electrons kept, either over less than 0.2 eV or, if that minimum is no hop away, by a way no higher than its lowest hop. Values are for the settled form unless they say otherwise. H was searched throughout one sphere, of radius 3.5 Å about an O, so its forms lie at different places. At +1 it's a hydroxyl. At −1 it was searched as H⁻ on metal, and separately as a hydroxyl beside two electrons that metals trap within 4.2 Å of the H, and a level takes the lower of those in each method unless it says otherwise. That second search mostly began by drawing two metals together as the O between them made way. It had no learned potential, hops or settling, so how fast its form arises is unknown, and charge 0 wasn't started from it. A formation energy has the Fermi level at the conduction edge, counts O from ½O₂ and H from ½H₂ at rest, and has Kumagai and Oba's correction for a charge's images. A level (q/q′) is the Fermi level at which those charges tie. Levels are counted from the same method's conduction edge in the perfect cell, with its atoms at rest, so a negative one is in the gap and a positive one in the band. That edge is at Γ, from a 2×2×2 mesh. Electrons that spread over more than a quarter of the atoms are the band's, and give no value. Atoms' shares and charges, lengths and harmonic wavenumbers are r²SCAN's. A free energy adds the ideal gas and three modes for each atom that comes or goes, and no other change in the film's vibrations or edges. To see whether the glass itself had relaxed, each full shell's form was undone, with any missing O put back in the best of up to 25 holes. A form one hop away wasn't, and may include such a gain. It's the end of one of the lowest few hops, and others may end lower. In, Ga and Zn count as bonded to O within 2.65, 2.35 and 2.5 Å, and to H within 2.45, 2.2 and 2.25. A bond to O is broken or made if it passes that by 0.15 Å on both sides. Coordinates are in Å from the O, the vacant site, the H or the middle of two H.", "film's_making": "The film is modelled by 8 cubic, periodic and stoichiometric cells of 168 atoms, with no surface and no hydrogen of their own. A learned potential cooled each from a melt, at 10 K/ps from 1,900 to 700 K, in a swollen box that it then released, which left it less dense, with wider voids. r²SCAN relaxed the cells to zero pressure, though a cube keeps a shear stress of about 1 GPa, and aged them: it put a vacancy (neutral, and +2) or a proton at each O, or a hydride beside each metal atom, relaxed, undid that and relaxed again, and kept any form that was over 0.04 eV lower with no O–O or metal–metal bond. A wider search can still find lower ones. A sputtered or ALD film isn't made so, and its structure may differ.", "known_errors": "At 34 sites r²SCAN's search was repeated with twice the effort and another seed. Of their 60 forms, 49 kept their energy within 0.05 eV. Seven came out lower, by up to 0.4 eV (about 30% of r²SCAN's gap), and four higher, by up to 0.75. Forms in five compositions were relaxed again in cells eight times as large, in r²SCAN at the lower cutoff and with no new search. Some bare vacancies then gave their electrons to the band, and fell by 0.4 to 1.5 eV (30% of r²SCAN's gap or more), so the small cell can hold forms that a film wouldn't. They were all three neutral ones whose filled level lay within 0.3 eV of the conduction edge, three of 13 from there to 0.7, and seven of nine at +1 within 0.6, but none of 13 deeper forms. With electrons kept at the defect, 39 levels moved by 0.05 eV (root mean square; 4% of that gap), and 81 formation energies by 0.06, but 20 others, in which more than five atoms move over 0.5 Å, by 0.18 (15%). At the same structures, 16 r²SCAN levels differed in VASP by 0.04 eV, and 40 formation energies by 0.07 (root mean squares; 3 and 5% of the gap). From each method's conduction edge, 29 levels lay on average 0.57 eV higher in r²SCAN than in the RPA with G₀W₀'s edge, and 0.40 higher in HSE06 (19 and 14% of G₀W₀'s gap). DD-PBE0's and HISS's differed from the RPA's by 2 and 5% of it (root mean squares), though their gaps are 17% wider. Those tests were made before the hydroxyl was searched at −1. With about twice the starts its energy stayed within 0.05 eV at 17 of 24 sites, fell at six, by up to 0.3 eV (about 25% of r²SCAN's gap), and rose at one, by 0.4. A site then also starts from the whole cell's other minima, which lowered about one in eight, by a median of 0.3 eV and up to 1.2. Others may be missed by as much. In cells eight times as large, 20 forms with two electrons trapped beside one H were relaxed again too. Five of the nine whose filled level lay over r²SCAN's conduction edge or within 0.3 eV of it gave them to the band, but none of 11 deeper ones. With their electrons kept, their levels moved by 0.05 eV (root mean square; 3% of r²SCAN's gap). With the hydroxyl, 13 r²SCAN levels differed in VASP by 0.02 eV (2% of the gap), and 11 lay on average 0.57 eV over the RPA's, HSE06's 0.36 over, DD-PBE0's 0.04 under and HISS's 0.06 over (19, 12, 1 and 2% of G₀W₀'s gap). The correction for images puts its whole charge at the H, which by a model of two point charges lowers its level by about 0.02 eV.", "lab_check": "We found no measured thermodynamic level or formation energy of this defect in an amorphous film, so those and their trends with composition are unchecked. r²SCAN and HSE06 make H a shallow donor in crystalline ZnO, In₂O₃ and β-Ga₂O₃, as H or muonium is observed to be, while DD-PBE0 and HISS put its (+1/−1) level 0.3 eV under β-Ga₂O₃'s conduction edge. In dense amorphous InGaZnO₄ each method makes the lowest H⁺ stabler than the lowest H⁻ up to the conduction edge, in all eight cells, and in HSE06 no neutral atom was stable at any of 58 sites, as measured carriers and muons imply. A hydroxyl beside two trapped electrons, which was searched after that check, is stabler than the cell's lowest H⁺ at the edge in one of them in DD-PBE0 and HISS, and in none in r²SCAN or HSE06. With no bar set, H⁻'s filled level there (at the 50 or so sites where it stood out from the valence band) was on average 27% shallower in HSE06 than a measured state that grows with H but may be OH's, and 3 to 6% deeper in HISS and DD-PBE0. Five of hydrogen's harmonic wavenumbers in crystalline ZnO and In₂O₃ were 5.3% from measured ones in r²SCAN (root mean square, with the stretches' anharmonicity taken out), which just misses our bar of 5%. HSE06's gap of amorphous InGaZnO₄ is 21% under measured ones, and DD-PBE0's and HISS's are 8 to 9% over.", "cell": {"atoms": "In24 Ga24 Zn24 O96", "side_Å": 13.19, "film's_density_g/cm³": 5.24}, "site": "cell 5, site 151, an O that was chosen at random, apart from its cell's others", "cell's_gap_eV": {"r²SCAN": 1.35, "HSE06": 2.49, "DD-PBE0": 3.74, "HISS": 3.38, "HSE06, relaxed": 2.54}, "calculated_static_permittivity_in_the_correction": 10.0, "charges": [{"charge": "+1", "starting_structures": "54, of which 9 went to another place or bonding", "hydrogen_is": "a hydroxyl", "hydrogen": [{"nearest_O_Å": 1.001, "next_O_Å": 1.67, "between_those_O_Å": 2.62, "nearest_O's_metals": "In at 2.11 Å (4 O), In at 2.31 Å (6 O)", "Bader_charge_e": 0.62}], "from_the_chosen_site_Å": 2.74, "film's_change": {"furthest_move": "Zn by 1.17 Å", "move_over_0.5_Å": "1 Zn, 1 In and 4 O", "bonds_broken": "2 In–O and 3 Zn–O", "bonds_made": "1 In–O and 1 Zn–O"}, "atoms_within_3.5_Å_xyz": "H 0.00 0.00 0.00; O 0.83 -0.21 -0.52; O -0.91 0.37 1.34; In 1.54 -1.62 1.17; In 0.47 -1.30 -2.29; Ga -1.67 2.03 0.61; O -2.09 1.48 -1.11; O 0.03 -2.80 0.25; O 0.20 2.68 0.88; In 0.55 1.34 2.71; In 1.84 2.44 -0.46; O 1.92 -0.19 2.54; Zn -0.74 1.75 -2.59; O -2.66 -1.96 -0.59; O -0.73 -0.02 -3.38; In -2.48 -0.47 2.42", "H's_wavenumbers_cm⁻¹": [3032, 1056, 1024], "formation_energy_eV": {"r²SCAN": -0.8, "HSE06": -0.65, "DD-PBE0": -0.13, "HISS": -0.28, "HSE06, relaxed": -0.62}, "of_which_the_images'_correction_in_r²SCAN_eV": 0.1}, {"charge": "0", "searched_without": "any start from the hydroxyl beside trapped electrons, which with one electron may be a form too, and the lowest", "starting_structures": "2, of which 1 trapped their charge elsewhere in the film and 1 gave electrons to the conduction band", "no_form": "r²SCAN found none here, and the hybrids weren't tried."}, {"charge": "−1", "searched_as": "H⁻ on metal", "starting_structures": "45, of which 6 went to another place or bonding and 7 gave electrons to the conduction band", "hydrogen_is": "H on metal", "hydrogen": [{"nearest_O_Å": 2.481, "its_metals": "Ga at 1.65 Å (4 O), In at 1.96 Å (5 O)", "Bader_charge_e": -0.47}], "from_the_chosen_site_Å": 2.36, "film's_change": {"furthest_move": "O by 1.12 Å", "move_over_0.5_Å": "1 O", "bonds_made": "1 In–O"}, "atoms_within_3.5_Å_xyz": "H 0.00 0.00 0.00; Ga 0.51 0.70 -1.40; In -0.70 0.31 1.80; O 2.30 0.62 -0.70; O -1.29 0.24 -2.13; O -0.03 -1.71 1.93; O -2.54 0.43 0.67; O 1.41 0.65 2.37; O 0.10 2.50 -1.39; Ga -0.08 -2.89 0.56; Ga 2.76 0.93 1.03; O -0.99 -2.76 -1.03; Ga -2.84 0.55 -1.18; O -0.81 2.51 1.74; O 0.85 -0.08 -3.21; O 1.73 -2.88 -0.02; In -0.68 -1.78 -2.80", "H's_wavenumbers_cm⁻¹": [1748, 843, 700], "highest_filled_Kohn–Sham_level_with_over_8%_on_H,_where_near_or_over_the_valence_edge_eV": {"HSE06": -2.27, "DD-PBE0": -3.42, "HISS": -3.05, "HSE06, relaxed": -2.24}, "formation_energy_eV": {"r²SCAN": 1.28, "HSE06": 1.18, "DD-PBE0": 0.67, "HISS": 0.85, "HSE06, relaxed": 1.15}, "of_which_the_images'_correction_in_r²SCAN_eV": 0.15, "to_add_for_a_free_energy_eV": {"for its H, against 0.05 bar of H₂": {"100 °C": 0.32, "250 °C": 0.44}}}, {"charge": "−1", "searched_as": "a hydroxyl beside two trapped electrons", "starting_structures": "95, of which 13 went to another place or bonding, 33 gave electrons to the conduction band and 2 trapped their charge elsewhere in the film. The structure given was relaxed from a minimum of another search in this cell", "hydrogen_is": "a hydroxyl", "hydrogen": [{"nearest_O_Å": 0.974, "next_O_Å": 2.3, "between_those_O_Å": 2.79, "nearest_O's_metals": "In at 2.17 Å (5 O), In at 2.25 Å (4 O)", "Bader_charge_e": 0.59}], "trapped_electrons": {"of_the_highest_filled_level": "In with 3 O has 23% (and gains 0.73 e), In with 4 O has 14% (and gains 0.38 e)", "closest_of_those_metals": "In–In at 2.84 Å, against 5.36 in the perfect film"}, "from_the_chosen_site_Å": 2.31, "film's_change": {"furthest_move": "In by 2.30 Å", "move_over_0.5_Å": "2 In, 3 O and 1 Zn", "bonds_broken": "3 In–O and 2 Zn–O", "bonds_made": "3 In–O and 3 Zn–O"}, "atoms_within_3.5_Å_xyz": "H 0.00 0.00 0.00; O 0.94 -0.23 -0.10; O -0.56 0.04 2.23; O -1.90 1.36 -0.18; In 1.20 -1.24 1.80; Zn -0.62 1.73 -1.78; O -0.71 -0.02 -2.46; In 0.97 -1.29 -2.09; Ga -1.43 1.82 1.54; In 1.98 2.33 0.38; O 0.39 2.46 1.84; O 1.09 2.54 -1.42; O -2.40 -2.13 0.49; O 0.26 -3.04 1.43", "H's_wavenumbers_cm⁻¹": [3613, 922, 798], "trapped_electrons'_Kohn–Sham_level_eV": {"r²SCAN": -0.74, "HSE06": -1.41, "DD-PBE0": -2.5, "HISS": -1.97, "HSE06, relaxed": -1.45}, "formation_energy_eV": {"r²SCAN": 0.52, "HSE06": 0.3, "DD-PBE0": -0.15, "HISS": 0.16, "HSE06, relaxed": 0.28}, "of_which_the_images'_correction_in_r²SCAN_eV": 0.04, "relaxed_at_+1,_in_r²SCAN_at_the_lower_cutoff": {"over_the_form_given_at_+1_eV": 0.18, "film's_furthest_atom_from_its_first_place_Å": 0.63}}], "level_(+1/−1)_from_the_conduction_edge_eV": {"r²SCAN": 0.66, "HSE06": 0.48, "DD-PBE0": -0.01, "HISS": 0.22, "HSE06, relaxed": 0.45}, "that_level_with_each_form_at_−1_eV": {"searched as H⁻ on metal": {"r²SCAN": 1.04, "HSE06": 0.91, "DD-PBE0": 0.4, "HISS": 0.57, "HSE06, relaxed": 0.88}, "searched as a hydroxyl beside two trapped electrons": {"r²SCAN": 0.66, "HSE06": 0.48, "DD-PBE0": -0.01, "HISS": 0.22, "HSE06, relaxed": 0.45}}, "stable_charge_at_the_conduction_edge,_before_any_hop": {"r²SCAN": "+1", "HSE06": "+1", "DD-PBE0": "−1", "HISS": "+1", "HSE06, relaxed": "+1"}, "those_methods_agree_on_it": false, "repeats": [{"method": "Exact exchange with RPA correlation in our DFT code, on r²SCAN's orbitals, with a screening cutoff of 200 eV and at the same k-point and structures. The program warns of so coarse a mesh, but in one InGaZnO₄ cell a 2×2×2 one moved a level and two barriers by under 0.01 eV (about 1% of a barrier). The gap and the edge are G₀W₀'s, on r²SCAN, with a 2×2×2 mesh and a screening cutoff of 100 eV, and the images' correction is r²SCAN's.", "cell's_gap_eV": 3.03, "level_(+1/−1)_with_the_first_form_at_−1,_from_the_conduction_edge_eV": 0.41}], "notes": ["At charge +1, the film doesn't go back once the defect is undone, but in r²SCAN stays 0.20 eV over where it began.", "In the second form at −1, the film doesn't go back once the defect is undone, but in r²SCAN stays 0.54 eV over where it began."], "note_on_the_runs": "A run of rough relaxations has up to four, with the time of all and the steps of the longest.", "run_times": ["rough r²SCAN relaxations of a search, in our DFT code, 30 runs (168 to 169 atoms): 62 to 538 s each on 8 vCPUs (AMD EPYC).", "relaxations with a learned potential, and not DFT, 2 runs (169 atoms): 5 to 6 s each on one shared H100.", "rough r²SCAN relaxations of a search, in our DFT code, 30 runs (168 to 169 atoms): 95 to 2,390 s each on 4 vCPUs (AMD EPYC, Intel Xeon).", "r²SCAN relaxation and single point, in our DFT code, 6 runs (168 to 169 atoms): 156 to 377 s each on 8 vCPUs (AMD EPYC).", "single points in HSE06, DD-PBE0, HISS, with the search for lower states, in our DFT code, 2 runs (169 atoms): 43 to 45 s each on one H100.", "HSE06 relaxation and single point, in our DFT code, 2 runs (169 atoms): 23 to 24 s each on one H100.", "r²SCAN force constants by finite differences, in our DFT code, 3 runs (169 atoms): 290 to 336 s each on 8 vCPUs (AMD EPYC).", "single points in HSE06, DD-PBE0, HISS, with the search for lower states, in our DFT code, 2 runs (168 to 169 atoms): 39 to 46 s each on one H200.", "HSE06 relaxation and single point, in our DFT code, 2 runs (168 to 169 atoms): 27 s each on one H200.", "the molecule H₂ in each method, in our DFT code (2 atoms): 47 s on one H200.", "single point with r²SCAN, then GW, in our DFT code (168 atoms): 46 s on one H200.", "single point with r²SCAN, then the RPA, in our DFT code (169 atoms): 307 s on one H100.", "single point with r²SCAN, then the RPA, in our DFT code (169 atoms): 98 s on one H200.", "single points in r²SCAN, HSE06, DD-PBE0, HISS, with the search for lower states, in our DFT code (168 atoms): 127 s on one H200.", "single points in HSE06, with the search for lower states, in our DFT code (168 atoms): 38 s on one H200."]}